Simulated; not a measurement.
{"formula": "Sc(H2PO4)3", "space_group": "R3c", "property": "band gap", "method": {"name": "HSE06, without phonons or spin–orbit coupling, but for the values that name the coupling", "program": "dft"}, "structure": {"cell": {"a": 8.3, "c": 26.02}, "sites": [["Sc", "6a", 0, 0, -0.0006], ["H", "18b", -0.0162, 0.4967, 0.019], ["H", "18b", 0.0526, 0.2615, 0.7622], ["P", "18b", 0.0105, 0.3314, 0.5836], ["O", "18b", 0.0327, 0.5022, 0.9498], ["O", "18b", 0.0541, 0.2285, 0.544], ["O", "18b", 0.1604, 0.4371, 0.622], ["O", "18b", 0.1798, 0.3813, 0.8889]], "relaxed_in": "r²SCAN", "starting_structure": "a calculated one from the Materials Project"}, "values": {"band_gap_eV": 7.35, "gap_type": "direct", "valence_top_at": "Γ", "conduction_bottom_at": "Γ", "least_direct_gap_eV": 7.35, "band_gap_with_spin_orbit_eV": 7.35}, "ground_state": {"method": "r²SCAN", "program": "dft", "energy_above_hull_meV_per_atom": 0, "band_gap_eV": 6.15, "magnetic_order": "none"}, "notes_on_the_results": {"notes": ["Spin–orbit coupling doesn't change the gap in r²SCAN on this structure, and so is taken not to change HSE06's."], "on_the_method": {"known_error": "In our tests on 19 crystals other than halides to which it gave over 6 eV, HSE06 missed the measured gap, mostly an edge of absorption, by 0.65 eV on average, and was usually too narrow."}}, "run_times": {"this_property": ["HSE06 single point with band energies (44 atoms, 16 k-points, bands at 2 k-points): 51 s on 16 vCPUs (AMD EPYC).", "r²SCAN+SOC single point with band energies (44 atoms, 25 k-points, with a search for the band edges over many further k-points): 97 s on 16 vCPUs (AMD EPYC).", "Together these used 39 vCPU-minutes.", "Of these, the runs added for a study of the band edges with spin–orbit coupling (methods run: r²SCAN+SOC) used 26 vCPU-minutes.", "A calculation may also rest on runs that weren't added for it."]}}